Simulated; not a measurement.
{"series": "Crystals in Pnma with 4 Ru, 4 Si and 4 X in the primitive cell: Hall coefficients", "what_changes": "the element X, and at times its site or the structure's type", "about": "These values are gathered from the members' own records, and the series may have further members that aren't given here. A pair of members is compared in the methods that have both. The methods disagree on it if two put it in opposite orders, each by more than any stated margin, and it's otherwise too close to tell if one is within that margin. Signs are counted likewise. A percentage is null where the mean size is within the margin. Agreement between methods doesn't show that they're right.", "quantities": [{"quantity": "the mean weak-field Hall coefficient at 295 K, for equal mean free paths, in 1e-10 m³/C", "methods_and_checks": ["Plane-wave PAW DFT, on perfect crystals at zero pressure, some of which may really be disordered, or stable only at another pressure or temperature. The main method is r²SCAN. Every method takes the main one's 0 K lattice. The transport is semiclassical, and the scattering isn't calculated: all states are assumed to have equal paths. The mean is a third of the Hall tensor's trace, and is negative for electrons. Our Hall coefficients missed their lab check, which was fixed beforehand for equal paths. In 15 nonmagnetic compounds at room temperature, two of them silicides and none an aluminide, the main method's differed from the measured ones by a median 59%, with one sign wrong, and 5 of 14 elements' signs were wrong too. For equal times the compounds' differed by 57%, with no sign wrong. With the phonons' own scattering they differed by 39%, with no sign wrong, in the 14 that gave a value. Most of the measurements are of films or were read off figures, and three doubtful ones were left out. Other studies of three of our worst misses, which we looked for only afterwards, differ from those used by up to tenfold and lie nearer to ours, so these figures may overstate our errors up to twofold."], "members": [{"member": "ScRuSi (Pnma)", "note": "In HSE06 the program warned of a possible lower state, with a gap or unpaired spins, though true metals can get that warning too. None was searched for. In r²SCAN its ρλ differs 2.5-fold between directions, so a polycrystal's Hall coefficient can lie far from this mean.", "r²SCAN": 3.94, "PBEsol": 3.95, "LAK": 3.96, "HSE06": 4.47, "r²SCAN with spin–orbit coupling": 4.06}, {"member": "TiRuSi (Pnma)", "note": "In HSE06 its Fermi surface is small, so a slight shift of its bands or slight doping could change these values greatly. The mean Hall coefficient's sign depends on the scattering: r²SCAN's for equal paths is the opposite of that for equal times, and so may be wrong.", "r²SCAN": -11.1, "PBEsol": -7.26, "LAK": -11.4, "HSE06": 9.43, "r²SCAN with spin–orbit coupling": -11.0}, {"member": "YRuSi (Pnma)", "note": "In HSE06 the program warned of a possible lower state, with a gap or unpaired spins, though true metals can get that warning too. None was searched for. In r²SCAN its ρλ differs 2.6-fold between directions, so a polycrystal's Hall coefficient can lie far from this mean.", "r²SCAN": 6.39, "PBEsol": 5.77, "LAK": 6.65, "HSE06": 8.22, "r²SCAN with spin–orbit coupling": 6.5}], "agreement": {"margin": 0.05, "all methods": {"on_each_member's_sign": {"agree": 2, "disagree": 1}, "on_each_pair's_order": {"agree": 1, "disagree": 2}}, "PBEsol against r²SCAN": {"on_each_member's_sign": {"agree": 3, "disagree": 0}, "on_each_pair's_order": {"agree": 3, "disagree": 0}, "mean_difference": 1.08, "mean_absolute_difference_as_percent_of_the_mean_size": 20.9, "mean_absolute_difference_in_changes_between_members_as_percent_of_their_mean_size": 25.5}, "LAK against r²SCAN": {"on_each_member's_sign": {"agree": 3, "disagree": 0}, "on_each_pair's_order": {"agree": 3, "disagree": 0}, "mean_difference": -0.00667, "mean_absolute_difference_as_percent_of_the_mean_size": 2.7, "mean_absolute_difference_in_changes_between_members_as_percent_of_their_mean_size": 3.2}, "HSE06 against r²SCAN": {"on_each_member's_sign": {"agree": 2, "disagree": 1}, "on_each_pair's_order": {"agree": 1, "disagree": 2}, "mean_difference": 7.63, "mean_absolute_difference_as_percent_of_the_mean_size": 106.8, "mean_absolute_difference_in_changes_between_members_as_percent_of_their_mean_size": 114.4}, "r²SCAN with spin–orbit coupling against r²SCAN": {"on_each_member's_sign": {"agree": 3, "disagree": 0}, "on_each_pair's_order": {"agree": 3, "disagree": 0}, "mean_difference": 0.11, "mean_absolute_difference_as_percent_of_the_mean_size": 1.5, "mean_absolute_difference_in_changes_between_members_as_percent_of_their_mean_size": 0.1}}}, {"quantity": "the mean weak-field Hall coefficient at 295 K, for equal relaxation times, in 1e-10 m³/C", "methods_and_checks": ["Plane-wave PAW DFT, on perfect crystals at zero pressure, some of which may really be disordered, or stable only at another pressure or temperature. The main method is r²SCAN. Every method takes the main one's 0 K lattice. The transport is semiclassical, and the scattering isn't calculated: all states are assumed to have equal times. The mean is a third of the Hall tensor's trace, and is negative for electrons. Our Hall coefficients missed their lab check, which was fixed beforehand for equal paths. In 15 nonmagnetic compounds at room temperature, two of them silicides and none an aluminide, the main method's differed from the measured ones by a median 59%, with one sign wrong, and 5 of 14 elements' signs were wrong too. For equal times the compounds' differed by 57%, with no sign wrong. With the phonons' own scattering they differed by 39%, with no sign wrong, in the 14 that gave a value. Most of the measurements are of films or were read off figures, and three doubtful ones were left out. Other studies of three of our worst misses, which we looked for only afterwards, differ from those used by up to tenfold and lie nearer to ours, so these figures may overstate our errors up to twofold."], "members": [{"member": "ScRuSi (Pnma)", "note": "In HSE06 the program warned of a possible lower state, with a gap or unpaired spins, though true metals can get that warning too. None was searched for. In r²SCAN its ρλ differs 2.5-fold between directions, so a polycrystal's Hall coefficient can lie far from this mean.", "r²SCAN": 2.5, "PBEsol": 2.54, "LAK": 2.24, "HSE06": 2.6, "r²SCAN with spin–orbit coupling": 2.7}, {"member": "TiRuSi (Pnma)", "note": "In HSE06 its Fermi surface is small, so a slight shift of its bands or slight doping could change these values greatly. The mean Hall coefficient's sign depends on the scattering: r²SCAN's for equal paths is the opposite of that for equal times, and so may be wrong.", "r²SCAN": 1.7, "PBEsol": 1.07, "LAK": 8.47, "HSE06": 123.0, "r²SCAN with spin–orbit coupling": 2.4}, {"member": "YRuSi (Pnma)", "note": "In HSE06 the program warned of a possible lower state, with a gap or unpaired spins, though true metals can get that warning too. None was searched for. In r²SCAN its ρλ differs 2.6-fold between directions, so a polycrystal's Hall coefficient can lie far from this mean.", "r²SCAN": 4.42, "PBEsol": 3.79, "LAK": 4.39, "HSE06": 5.95, "r²SCAN with spin–orbit coupling": 4.72}], "agreement": {"margin": 0.05, "all methods": {"on_each_member's_sign": {"agree": 3, "disagree": 0}, "on_each_pair's_order": {"agree": 1, "disagree": 2}}, "PBEsol against r²SCAN": {"on_each_member's_sign": {"agree": 3, "disagree": 0}, "on_each_pair's_order": {"agree": 3, "disagree": 0}, "mean_difference": -0.407, "mean_absolute_difference_as_percent_of_the_mean_size": 15.1, "mean_absolute_difference_in_changes_between_members_as_percent_of_their_mean_size": 24.6}, "LAK against r²SCAN": {"on_each_member's_sign": {"agree": 3, "disagree": 0}, "on_each_pair's_order": {"agree": 1, "disagree": 2}, "mean_difference": 2.16, "mean_absolute_difference_as_percent_of_the_mean_size": 81.9, "mean_absolute_difference_in_changes_between_members_as_percent_of_their_mean_size": 258.5}, "HSE06 against r²SCAN": {"on_each_member's_sign": {"agree": 3, "disagree": 0}, "on_each_pair's_order": {"agree": 1, "disagree": 2}, "mean_difference": 41.0, "mean_absolute_difference_as_percent_of_the_mean_size": 1426.1, "mean_absolute_difference_in_changes_between_members_as_percent_of_their_mean_size": 4455.9}, "r²SCAN with spin–orbit coupling against r²SCAN": {"on_each_member's_sign": {"agree": 3, "disagree": 0}, "on_each_pair's_order": {"agree": 3, "disagree": 0}, "mean_difference": 0.4, "mean_absolute_difference_as_percent_of_the_mean_size": 13.9, "mean_absolute_difference_in_changes_between_members_as_percent_of_their_mean_size": 18.4}}}, {"quantity": "the transverse magnetoresistance at 295 K, in 10 T and for a path of 10 nm, in %", "methods_and_checks": ["Plane-wave PAW DFT, on perfect crystals at zero pressure, some of which may really be disordered, or stable only at another pressure or temperature. The main method is r²SCAN. Every method takes the main one's 0 K lattice. The transport is semiclassical, and the scattering isn't calculated: all states are assumed to have equal paths. It's a mean over three axes at right angles, and has no lab check."], "members": [{"member": "ScRuSi (Pnma)", "note": "In HSE06 the program warned of a possible lower state, with a gap or unpaired spins, though true metals can get that warning too. None was searched for.", "r²SCAN": 1.4, "PBEsol": 1.4, "LAK": 1.4, "HSE06": 1.4, "r²SCAN with spin–orbit coupling": 1.7}, {"member": "TiRuSi (Pnma)", "note": "In HSE06 its Fermi surface is small, so a slight shift of its bands or slight doping could change these values greatly.", "r²SCAN": 1.6, "PBEsol": 2.2, "LAK": 1.7, "HSE06": 2.5, "r²SCAN with spin–orbit coupling": 1.7}, {"member": "YRuSi (Pnma)", "note": "In HSE06 the program warned of a possible lower state, with a gap or unpaired spins, though true metals can get that warning too. None was searched for.", "r²SCAN": 1.4, "PBEsol": 1.6, "LAK": 1.3, "HSE06": 1.3, "r²SCAN with spin–orbit coupling": 1.8}], "agreement": {"margin": 0.01, "all methods": {"on_each_member's_sign": {"agree": 3, "disagree": 0}, "on_each_pair's_order": {"agree": 0, "disagree": 2, "too_close_to_tell": 1}}, "PBEsol against r²SCAN": {"on_each_member's_sign": {"agree": 3, "disagree": 0}, "on_each_pair's_order": {"agree": 2, "disagree": 0, "too_close_to_tell": 1}, "mean_difference": 0.267, "mean_absolute_difference_as_percent_of_the_mean_size": 18.2, "mean_absolute_difference_in_changes_between_members_as_percent_of_their_mean_size": 300.0}, "LAK against r²SCAN": {"on_each_member's_sign": {"agree": 3, "disagree": 0}, "on_each_pair's_order": {"agree": 2, "disagree": 0, "too_close_to_tell": 1}, "mean_difference": 0.0, "mean_absolute_difference_as_percent_of_the_mean_size": 4.5, "mean_absolute_difference_in_changes_between_members_as_percent_of_their_mean_size": 100.0}, "HSE06 against r²SCAN": {"on_each_member's_sign": {"agree": 3, "disagree": 0}, "on_each_pair's_order": {"agree": 2, "disagree": 0, "too_close_to_tell": 1}, "mean_difference": 0.267, "mean_absolute_difference_as_percent_of_the_mean_size": 22.7, "mean_absolute_difference_in_changes_between_members_as_percent_of_their_mean_size": 500.0}, "r²SCAN with spin–orbit coupling against r²SCAN": {"on_each_member's_sign": {"agree": 3, "disagree": 0}, "on_each_pair's_order": {"agree": 0, "disagree": 1, "too_close_to_tell": 2}, "mean_difference": 0.267, "mean_absolute_difference_as_percent_of_the_mean_size": 18.2, "mean_absolute_difference_in_changes_between_members_as_percent_of_their_mean_size": 150.0}}}]}